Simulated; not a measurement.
{"formula": "EuThF6", "space_group": "Cmme", "property": "band gap", "method": {"name": "HSE06, without phonons or spin–orbit coupling, but for the values that name the coupling", "program": "our DFT code", "known_error": "In our tests on three rock-salt chalcogenides of divalent europium, HSE06's gap was 1 to 1.5 eV narrower than the measured one, and we have no test on its other compounds."}, "notes": ["With divalent europium this gap depends on the code: VASP's is usually about 0.3 eV narrower than our DFT code's.", "That is with the moments along c, and is only an estimate, since a magnet's band edges may be other states in the two methods.", "Coordinates of k are in the reciprocal axes of the conventional cell.", "The remaining notes are on the crystal's structure and ground state.", "r²SCAN can make the volume of a compound of divalent Eu 5% too small.", "r²SCAN puts europium's filled 4f states too high, so the real gap may be much wider than r²SCAN's.", "r²SCAN can choose the wrong magnetic order, or give one to a crystal that really has none."], "caution": "The crystal's structure or ground state is in some doubt; see the notes after the results.", "structure": {"cell": {"a": 8.152, "b": 11.442, "c": 5.601}, "sites": [["Eu", "4g", 0, 0.25, 0.4689], ["Th", "4a", 0.25, 0, 0], ["F", "8m", 0, 0.0867, 0.1591], ["F", "16o", 0.1823, 0.1326, 0.7205]], "relaxed_in": "r²SCAN", "starting_structure": "a calculated one, made by putting other elements into a structure from the Materials Project or the Crystallography Open Database and relaxing it with the learned potential PET-OMat"}, "values": {"band_gap_eV": 3.41, "gap_type": "direct", "valence_top_at": "Γ", "conduction_bottom_at": "Γ", "least_direct_gap_eV": 3.41, "band_gap_with_spin_orbit_eV": 3.09}, "ground_state": {"method": "r²SCAN", "program": "our DFT code", "energy_above_hull_meV_per_atom": 13, "band_gap_eV": 1.11, "band_gap_with_spin_orbit_eV": 0.79, "magnetic_order": "ferromagnetic", "kind_of_order_is_decided_in_this_method": false}, "notes_on_the_results": {"notes": ["Both edges belong to the majority spin.", "The valence bands are as high at the zone-boundary point k = (0, 0, 0.5), to within 0.01 eV.", "The gap with spin–orbit coupling is HSE06's, less the 0.32 eV that the coupling takes from the gap in r²SCAN on this structure.", "The remaining notes are on the crystal's structure and ground state.", "The magnetic order is undecided, since the lowest states are too close to rank with confidence."]}, "run_times": {"this_property": ["Our DFT code, HSE06 single point with band energies (16 atoms, 36 k-points, bands at 5 k-points, spin-polarised): 64 s on 16 vCPUs (Intel Xeon)."]}}